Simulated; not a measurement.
{"formula": "Ca2IrPd3Si4", "space_group": "P-4m2", "property": "Mössbauer parameters", "of": {"nucleus": "193Ir"}, "method": {"name": "r²SCAN", "program": "dft", "known_error": "These runs use's own PAW data, which differ from the ground state's."}, "notes": ["Spin–orbit coupling is left out, which can move the gradients at and beside Ir. In our tests it moved some heavy elements' by next to nothing, and Bi's in Bi₂Se₃ by over half."], "values": {"sites": {"Ir": {"isomer_shift_mm_per_s": 0.16, "quadrupole_splitting_mm_per_s": -0.38, "Vzz_1e21_V_per_m2": -2.48, "asymmetry": 0, "Vzz_axis": "along c"}}}, "structure": {"cell": {"a": 4.078, "c": 10.294}, "sites": [["Ca", "2g", 0, 0.5, 0.2539], ["Ir", "1a", 0, 0, 0], ["Pd", "1b", 0.5, 0.5, 0], ["Pd", "2g", 0, 0.5, 0.6327], ["Si", "1c", 0.5, 0.5, 0.5], ["Si", "1d", 0, 0, 0.5], ["Si", "2g", 0, 0.5, 0.8715]], "relaxed_in": "r²SCAN", "starting_structure": "a calculated one from the Alexandria database"}, "ground_state": {"method": "r²SCAN", "program": "dft", "energy_above_hull_meV_per_atom": 55, "magnetic_order": "none"}, "notes_on_the_results": {"notes": ["The parameters are for atoms at rest. Velocities are for the γ ray of 73 keV. The splitting has the sign of eQVzz, for the ground level's tabulated quadrupole moment Q of +751 mb (Stone, IAEA, INDC(NDS)-0833, 2021).", "At Ir, a coarser mesh of k-points changes the quadrupole splitting by 0.03 mm/s.", "By Löwdin's projections in the DFT code, Ir's d orbitals hold 8.11 electrons, and dxy + dx²−y² − (dxz + dyz)/2 − dz² is −0.16, with z along the axis of Vzz. These counts move charge from anions to cations, so they compare only between sites with like neighbours, and to about 0.03 electron. A positive imbalance makes Vzz more positive, but uneven p orbitals, which aren't counted, often outweigh it.", "The isomer shift is against Ir metal, from the density at the nucleus by a straight line that is fitted to the measured shifts of 7 sites. So few sites make the known error itself unsure, and five of them are complex ions, which we calculated in salts of our own choice."]}, "run_times": {"this_property": ["r²SCAN single point with electric field gradients (10 atoms, 2,312 k-points): 2.4 min on 4 vCPUs (Intel Xeon).", "r²SCAN single point with electric field gradients on a coarser k-mesh as a check (10 atoms, 1,152 k-points): 85 s on 4 vCPUs (Intel Xeon).", "r²SCAN single point (10 atoms, 576 k-points): 30 s on 4 vCPUs (AMD EPYC).", "Together these used 17 vCPU-minutes."]}}